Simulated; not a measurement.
{"formula": "K7AuH5", "space_group": "Cmcm", "property": "relaxed structure and formation energy", "method": {"name": "r²SCAN+rVV10", "program": "dft"}, "notes": ["The values with spin–orbit coupling rest on a further run, with no atom moved. All the others leave it out.", "The hull is built from a list of measured and predicted phases of these elements, in the same method. Most of those were relaxed by a learned potential and then loosely by DFT, which in a few left the potential's cell as it was.", "In our tests the cohesive energies of 22 transition metals missed by 0.4 eV per atom on average, and a compound carries its elements' errors in proportion.", "The states at the Fermi level are averaged over about 0.1 eV.", "The formation energy leaves out zero-point energy, which matters with so much hydrogen.", "A label such as K1 counts that element's sites, in the structure's order.", "The formation energy is relative to bcc K, fcc Au and H₂ molecules.", "Our list of phases has no other structure of this formula, so none was compared."], "structure": {"cell": {"a": 4.055, "b": 13.33, "c": 24.941}, "sites": [["K", "4c", 0, 0.4801, 0.25], ["K", "8f", 0, 0.0904, 0.6043], ["K", "8f", 0, 0.177, 0.1633], ["K", "8f", 0, 0.365, 0.5317], ["Au", "4c", 0, 0.7866, 0.25], ["H", "4a", 0, 0, 0], ["H", "8f", 0, 0.2729, 0.0675], ["H", "8f", 0, 0.4574, 0.6328]], "relaxed_in": "r²SCAN+rVV10", "before_relaxation": {"source": "a calculated one from the Alexandria database", "space_group": "Cmcm", "cell": {"a": 4.087, "b": 13.446, "c": 25.179}, "sites": [["K", "4c", 0, 0.4804, 0.25], ["K", "8f", 0, 0.0893, 0.6036], ["K", "8f", 0, 0.1751, 0.1625], ["K", "8f", 0, 0.365, 0.5312], ["Au", "4c", 0, 0.7849, 0.25], ["H", "4a", 0, 0, 0], ["H", "8f", 0, 0.2734, 0.0678], ["H", "8f", 0, 0.4569, 0.6308]]}}, "values": {"formation_energy_eV_per_atom": -0.227, "energy_above_hull_meV_per_atom": 56, "cohesive_energy_eV_per_atom": 1.91, "band_gap_eV": 0.0, "states_at_fermi_level_per_eV_per_atom": 0.29, "unenhanced_sommerfeld_coefficient_mJ_per_K2_per_mol_of_atoms": 0.68, "density_g_per_cm3": 2.34, "volume_Å3_per_atom": 25.93, "magnetic_order": "none", "formation_energy_with_spin_orbit_eV_per_atom": -0.221, "band_gap_with_spin_orbit_eV": 0.0, "states_at_fermi_level_with_spin_orbit_per_eV_per_atom": 0.3, "dimensions_of_bonding": 3, "is_polar": false, "nearest_neighbours_Å": {"K–H": 2.71, "K–Au": 3.28}, "neighbours": {"K1": "2 H at 3.04 Å, 3 Au (2 at 3.28 and 1 at 4.09 Å, the nearest two 76° apart) and 6 K (4 at 3.96 and 2 at 4.06 Å)", "K2": "5 H (2 at 2.79, 1 at 2.87 and 2 at 2.88 Å), 10 K at 3.86 to 4.08 Å and 1 Au at 3.99 Å", "K3": "3 H (1 at 2.71 and 2 at 2.81 Å) and 2 Au at 3.31 Å (Au–K–Au 76°) [KH₃, with angles of 92 and 94°]", "K4": "6 H at 2.76 to 2.88 Å [KH₆ octahedron]", "Au": "9 K (6 at 3.28 to 3.31 and 3 at 3.99 to 4.09 Å) and 2 Au at 4.06 Å", "H1, H2 and H3": "6 K at 2.71 to 3.04 Å"}, "lowest_mixture_of_other_formulas": [{"formula": "KH", "space_group": "Fm-3m", "share_of_atoms": 0.769, "formation_energy_eV_per_atom": -0.309, "structure_is_from": "the Materials Project"}, {"formula": "K3Au2", "space_group": "C2/c", "share_of_atoms": 0.192, "formation_energy_eV_per_atom": -0.233, "structure_is_from": "our own calculations"}, {"formula": "K", "share_of_atoms": 0.038}], "energy_above_that_mixture_meV_per_atom": 56}, "notes_on_the_results": {"notes": ["DFT reaches this structure both by itself and after a learned potential has taken the relaxation's first steps. No distortion of lower symmetry was looked for, except any that an order of spins or orbitals brings, so the crystal may be unstable against one.", "No moments survive from a start with parallel spins.", "Its Fermi level lies about 0.7 eV above a gap of about 2.3 eV, with 2 electrons between them for every 26 atoms."], "on_the_method": {"known_error": "On compounds with a large volume per atom in our tests, it missed measured formation enthalpies by 0.06 eV per atom and volumes by 1.7% on average. Its competing phases and elements may have used any of our builds. Put on one zero, their energies agreed within 0.13 meV per atom in nine of ten, but about one magnetic run in fifty ended in another state."}}, "run_times": {"relaxation_and_ground_state": ["The learned potential PET-MAD, first guess at the structure, which DFT may not use (26 atoms): 10 s on 4 vCPUs (Intel Xeon).", "r²SCAN+rVV10 single point, 4 runs (26 atoms): from 5 s (48 k-points, light settings) to 16 s (48 k-points, spin-polarised, light settings) on 16 vCPUs, summing to 45 s.", "r²SCAN+rVV10 relaxation, 3 runs (26 atoms): from 16 s (40 k-points, 4 steps) to 50 s (160 k-points, 4 steps) on 16 vCPUs (Intel Xeon), summing to 97 s.", "r²SCAN+rVV10 single point with band energies (26 atoms, 80 k-points, bands at 76 k-points): 32 s on 16 vCPUs (Intel Xeon).", "r²SCAN+rVV10 single point with density of states (26 atoms, 54 k-points, 432-point k-mesh for the density of states): 31 s on 16 vCPUs (Intel Xeon).", "r²SCAN+rVV10+SOC single point with density of states (26 atoms, 54 k-points, 432-point k-mesh for the density of states): 2.8 min on 16 vCPUs (Intel Xeon).", "Together these used 1.7 vCPU-hours."]}}